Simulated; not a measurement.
{"formula": "YPd2Sb", "space_group": "Fm-3m", "property": "core-level shift in X-ray photoemission", "of": {"line": "Pd 3d", "reference": "palladium, in space group 225"}, "method": {"name": "r²SCAN without spin–orbit coupling, with a core electron lifted to the Fermi level on one atom in a supercell of 32 atoms, and the valence electrons relaxed (ΔSCF). Our own script subtracts the reference crystal's result", "program": "VASP 6.6.1", "known_error": "In our tests on 43 lines of metals it missed the measured shifts by 0.3 eV on average, and Pd's and Pt's in intermetallics were about 0.6 too high."}, "notes": ["A positive shift is a higher binding energy than the reference's. The initial-state part is from the level's depth in the ground state, and the screening part is positive where the hole is screened less well than in the reference. Satellites, vibrations and surfaces are left out.", "The level's depth is from the crystal's own cell, and the screening part from two runs of the supercell with the same settings, with the hole and without. There the hole's atom is a species of its own, and the others may have softer PAW files.", "The reference was calculated at its measured structure."], "values": {"binding_energy_from_the_fermi_level_eV": 336.4, "binding_energy_shift_eV": 1.32, "initial_state_part_eV": 0.46, "screening_part_eV": 0.86, "counted_from": "the Fermi level", "reference_counted_from": "the Fermi level"}, "structure": {"cell": {"a": 6.773}, "sites": [["Y", "4a", 0, 0, 0], ["Pd", "8c", 0.25, 0.25, 0.25], ["Sb", "4b", 0.5, 0.5, 0.5]], "relaxed_in": "r²SCAN", "starting_structure": "a calculated one from the Materials Cloud three-dimensional crystals database, as copied in the data set Massive Atomic Diversity"}, "ground_state": {"method": "r²SCAN", "program": "our DFT code", "energy_above_hull_meV_per_atom": 120, "magnetic_order": "none"}, "run_times": {"this_property": ["VASP, r²SCAN ground state with its core levels, 2 runs: 15 s (1 atom, 24×24×24 k-mesh) and 43 s (4 atoms, 14×14×14 k-mesh) on 16 vCPUs.", "VASP, r²SCAN ΔSCF core-level binding energy from a ground state and a core-hole run, 2 runs (4×4×4 k-mesh): 3.7 min (32 atoms) and 4.9 min (27 atoms) on 16 vCPUs.", "Together these used 2.6 vCPU-hours.", "Its runs, timed or not, include those on its reference."]}}